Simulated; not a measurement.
{"series": "on hydroxylated monoclinic HfO₂(-111), with 2.3 terminal OH and 2.3 bridging OH per nm²: first a precursor of Hf binds at O–H and loses NMe₂ as HNMe₂; and in this step H₂O replaces the grafted group's NMe₂ with OH, releasing HNMe₂", "what_changes": "the rest of the precursor", "about": "These values are gathered from the members' own records, and the series may have further members that aren't given here. A pair of members is compared in the methods that have both. The methods disagree on it if two put it in opposite orders, each by more than any stated margin, and it's otherwise too close to tell if one is within that margin. Signs are counted likewise. A percentage is null where the mean size is within the margin. Agreement between methods doesn't show that they're right.", "quantities": [{"quantity": "the barrier from the lowest earlier minimum on the surface to the saddle, in eV", "methods_and_checks": ["Plane-wave PAW DFT on slabs in the DFT code, with no zero-point terms. A learned potential proposed the structures, r²SCAN+rVV10 converged them, and any other method is a single point on those. This sort of step missed our check against measurements. Against 4 measured apparent activation energies, of silanes with silica's OH and of water with Al–CH₃, with zero-point terms added, r²SCAN+rVV10 was off by 0.27 eV on average (31% of their mean size), and too low in 2. On the same structures the error was 0.26 eV (30%) in HSE06-D3(BJ), 0.28 eV (33%) in rev-vdW-DF2, 0.48 eV (56%) in RPBE. Of 5 differences over 0.3 eV between those cases, r²SCAN+rVV10 had the right sign in 3, and was off by 0.45 eV (55%) on average. One reference was measured in supercritical CO₂, and one is our slope through two measured rates. No barrier of a metal precursor, or on a nitride, was checked. As a rough test of energies, one molecule's ligand exchanges in r²SCAN+rVV10 released this share of a whole cycle's measured heat, which includes the film's condensation: 72% for Al₂O₃. RPBE has no dispersion term, so can put a state that dispersion binds, as it does a large adsorbed molecule, far too high. The methods' agreement is therefore also counted without it."], "members": [{"member": "Hf(NMe₂)₄", "note": "Its own record lists a doubt. It counts from the gas bound at another site.", "r²SCAN+rVV10": 1.46, "HSE06-D3(BJ)": 1.45, "rev-vdW-DF2": 1.36, "RPBE": 1.24, "ωB97M-V": 1.54}, {"member": "HfCp(NMe₂)₃", "note": "Its own record lists a doubt. It counts from the gas bound at another site. Its saddle is very loose, or another motion's.", "r²SCAN+rVV10": 1.65, "HSE06-D3(BJ)": 1.67, "rev-vdW-DF2": 1.55, "RPBE": 1.28, "ωB97M-V": 1.74}], "agreement": {"margin": 0.03, "all methods but RPBE": {"on_each_member's_sign": {"agree": 2, "disagree": 0}, "on_each_pair's_order": {"agree": 1, "disagree": 0}}, "all methods": {"on_each_member's_sign": {"agree": 2, "disagree": 0}, "on_each_pair's_order": {"agree": 1, "disagree": 0}}, "HSE06-D3(BJ) against r²SCAN+rVV10": {"on_each_member's_sign": {"agree": 2, "disagree": 0}, "on_each_pair's_order": {"agree": 1, "disagree": 0}, "mean_difference": 0.005, "mean_absolute_difference_as_percent_of_the_mean_size": 1.0, "mean_absolute_difference_in_changes_between_members_as_percent_of_their_mean_size": 15.8}, "rev-vdW-DF2 against r²SCAN+rVV10": {"on_each_member's_sign": {"agree": 2, "disagree": 0}, "on_each_pair's_order": {"agree": 1, "disagree": 0}, "mean_difference": -0.1, "mean_absolute_difference_as_percent_of_the_mean_size": 6.4, "mean_absolute_difference_in_changes_between_members_as_percent_of_their_mean_size": 0.0}, "ωB97M-V against r²SCAN+rVV10": {"on_each_member's_sign": {"agree": 2, "disagree": 0}, "on_each_pair's_order": {"agree": 1, "disagree": 0}, "mean_difference": 0.085, "mean_absolute_difference_as_percent_of_the_mean_size": 5.5, "mean_absolute_difference_in_changes_between_members_as_percent_of_their_mean_size": 5.3}, "RPBE against r²SCAN+rVV10": {"on_each_member's_sign": {"agree": 2, "disagree": 0}, "on_each_pair's_order": {"agree": 1, "disagree": 0}, "mean_difference": -0.295, "mean_absolute_difference_as_percent_of_the_mean_size": 19.0, "mean_absolute_difference_in_changes_between_members_as_percent_of_their_mean_size": 78.9}}}, {"quantity": "the largest rise on the whole way from the reactants to the products, any desorption included, in eV", "methods_and_checks": ["Plane-wave PAW DFT on slabs in the DFT code, with no zero-point terms. A learned potential proposed the structures, r²SCAN+rVV10 converged them, and any other method is a single point on those. This sort of step missed our check against measurements. Against 4 measured apparent activation energies, of silanes with silica's OH and of water with Al–CH₃, with zero-point terms added, r²SCAN+rVV10 was off by 0.27 eV on average (31% of their mean size), and too low in 2. On the same structures the error was 0.26 eV (30%) in HSE06-D3(BJ), 0.28 eV (33%) in rev-vdW-DF2, 0.48 eV (56%) in RPBE. Of 5 differences over 0.3 eV between those cases, r²SCAN+rVV10 had the right sign in 3, and was off by 0.45 eV (55%) on average. One reference was measured in supercritical CO₂, and one is our slope through two measured rates. No barrier of a metal precursor, or on a nitride, was checked. As a rough test of energies, one molecule's ligand exchanges in r²SCAN+rVV10 released this share of a whole cycle's measured heat, which includes the film's condensation: 72% for Al₂O₃. RPBE has no dispersion term, so can put a state that dispersion binds, as it does a large adsorbed molecule, far too high. The methods' agreement is therefore also counted without it."], "members": [{"member": "Hf(NMe₂)₄", "note": "Its own record lists a doubt. It counts from the gas bound at another site.", "r²SCAN+rVV10": 1.46, "HSE06-D3(BJ)": 1.45, "rev-vdW-DF2": 1.36, "RPBE": 1.24, "ωB97M-V": 1.54}, {"member": "HfCp(NMe₂)₃", "note": "Its own record lists a doubt. It counts from the gas bound at another site. Its saddle is very loose, or another motion's.", "r²SCAN+rVV10": 1.65, "HSE06-D3(BJ)": 1.67, "rev-vdW-DF2": 1.55, "RPBE": 1.28, "ωB97M-V": 1.74}], "agreement": {"margin": 0.03, "all methods but RPBE": {"on_each_member's_sign": {"agree": 2, "disagree": 0}, "on_each_pair's_order": {"agree": 1, "disagree": 0}}, "all methods": {"on_each_member's_sign": {"agree": 2, "disagree": 0}, "on_each_pair's_order": {"agree": 1, "disagree": 0}}, "HSE06-D3(BJ) against r²SCAN+rVV10": {"on_each_member's_sign": {"agree": 2, "disagree": 0}, "on_each_pair's_order": {"agree": 1, "disagree": 0}, "mean_difference": 0.005, "mean_absolute_difference_as_percent_of_the_mean_size": 1.0, "mean_absolute_difference_in_changes_between_members_as_percent_of_their_mean_size": 15.8}, "rev-vdW-DF2 against r²SCAN+rVV10": {"on_each_member's_sign": {"agree": 2, "disagree": 0}, "on_each_pair's_order": {"agree": 1, "disagree": 0}, "mean_difference": -0.1, "mean_absolute_difference_as_percent_of_the_mean_size": 6.4, "mean_absolute_difference_in_changes_between_members_as_percent_of_their_mean_size": 0.0}, "ωB97M-V against r²SCAN+rVV10": {"on_each_member's_sign": {"agree": 2, "disagree": 0}, "on_each_pair's_order": {"agree": 1, "disagree": 0}, "mean_difference": 0.085, "mean_absolute_difference_as_percent_of_the_mean_size": 5.5, "mean_absolute_difference_in_changes_between_members_as_percent_of_their_mean_size": 5.3}, "RPBE against r²SCAN+rVV10": {"on_each_member's_sign": {"agree": 2, "disagree": 0}, "on_each_pair's_order": {"agree": 1, "disagree": 0}, "mean_difference": -0.295, "mean_absolute_difference_as_percent_of_the_mean_size": 19.0, "mean_absolute_difference_in_changes_between_members_as_percent_of_their_mean_size": 78.9}}}, {"quantity": "the saddle's energy from the gas, in eV", "methods_and_checks": ["Plane-wave PAW DFT on slabs in the DFT code, with no zero-point terms. A learned potential proposed the structures, r²SCAN+rVV10 converged them, and any other method is a single point on those. This sort of step missed our check against measurements. Against 4 measured apparent activation energies, of silanes with silica's OH and of water with Al–CH₃, with zero-point terms added, r²SCAN+rVV10 was off by 0.27 eV on average (31% of their mean size), and too low in 2. On the same structures the error was 0.26 eV (30%) in HSE06-D3(BJ), 0.28 eV (33%) in rev-vdW-DF2, 0.48 eV (56%) in RPBE. Of 5 differences over 0.3 eV between those cases, r²SCAN+rVV10 had the right sign in 3, and was off by 0.45 eV (55%) on average. One reference was measured in supercritical CO₂, and one is our slope through two measured rates. No barrier of a metal precursor, or on a nitride, was checked. As a rough test of energies, one molecule's ligand exchanges in r²SCAN+rVV10 released this share of a whole cycle's measured heat, which includes the film's condensation: 72% for Al₂O₃. RPBE has no dispersion term, so can put a state that dispersion binds, as it does a large adsorbed molecule, far too high. The methods' agreement is therefore also counted without it."], "members": [{"member": "Hf(NMe₂)₄", "note": "Its own record lists a doubt.", "r²SCAN+rVV10": 0.1, "HSE06-D3(BJ)": 0.19, "rev-vdW-DF2": 0.18, "RPBE": 0.63, "ωB97M-V": 0.19}, {"member": "HfCp(NMe₂)₃", "note": "Its own record lists a doubt. Its saddle is very loose, or another motion's.", "r²SCAN+rVV10": 0.3, "HSE06-D3(BJ)": 0.42, "rev-vdW-DF2": 0.38, "RPBE": 0.69, "ωB97M-V": 0.4}], "agreement": {"margin": 0.03, "all methods but RPBE": {"on_each_member's_sign": {"agree": 2, "disagree": 0}, "on_each_pair's_order": {"agree": 1, "disagree": 0}}, "all methods": {"on_each_member's_sign": {"agree": 2, "disagree": 0}, "on_each_pair's_order": {"agree": 1, "disagree": 0}}, "HSE06-D3(BJ) against r²SCAN+rVV10": {"on_each_member's_sign": {"agree": 2, "disagree": 0}, "on_each_pair's_order": {"agree": 1, "disagree": 0}, "mean_difference": 0.105, "mean_absolute_difference_as_percent_of_the_mean_size": 52.5, "mean_absolute_difference_in_changes_between_members_as_percent_of_their_mean_size": 15.0}, "rev-vdW-DF2 against r²SCAN+rVV10": {"on_each_member's_sign": {"agree": 2, "disagree": 0}, "on_each_pair's_order": {"agree": 1, "disagree": 0}, "mean_difference": 0.08, "mean_absolute_difference_as_percent_of_the_mean_size": 40.0, "mean_absolute_difference_in_changes_between_members_as_percent_of_their_mean_size": 0.0}, "ωB97M-V against r²SCAN+rVV10": {"on_each_member's_sign": {"agree": 2, "disagree": 0}, "on_each_pair's_order": {"agree": 1, "disagree": 0}, "mean_difference": 0.095, "mean_absolute_difference_as_percent_of_the_mean_size": 47.5, "mean_absolute_difference_in_changes_between_members_as_percent_of_their_mean_size": 5.0}, "RPBE against r²SCAN+rVV10": {"on_each_member's_sign": {"agree": 2, "disagree": 0}, "on_each_pair's_order": {"agree": 1, "disagree": 0}, "mean_difference": 0.46, "mean_absolute_difference_as_percent_of_the_mean_size": 230.0, "mean_absolute_difference_in_changes_between_members_as_percent_of_their_mean_size": 70.0}}}, {"quantity": "the adsorption energy, in eV", "methods_and_checks": ["Plane-wave PAW DFT on slabs in the DFT code, with no zero-point terms. A learned potential proposed the structures, r²SCAN+rVV10 converged them, and any other method is a single point on those. This sort of step missed our check against measurements. Against 4 measured apparent activation energies, of silanes with silica's OH and of water with Al–CH₃, with zero-point terms added, r²SCAN+rVV10 was off by 0.27 eV on average (31% of their mean size), and too low in 2. On the same structures the error was 0.26 eV (30%) in HSE06-D3(BJ), 0.28 eV (33%) in rev-vdW-DF2, 0.48 eV (56%) in RPBE. Of 5 differences over 0.3 eV between those cases, r²SCAN+rVV10 had the right sign in 3, and was off by 0.45 eV (55%) on average. One reference was measured in supercritical CO₂, and one is our slope through two measured rates. No barrier of a metal precursor, or on a nitride, was checked. As a rough test of energies, one molecule's ligand exchanges in r²SCAN+rVV10 released this share of a whole cycle's measured heat, which includes the film's condensation: 72% for Al₂O₃. RPBE has no dispersion term, so can put a state that dispersion binds, as it does a large adsorbed molecule, far too high. The methods' agreement is therefore also counted without it."], "members": [{"member": "Hf(NMe₂)₄", "note": "Its own record lists a doubt.", "r²SCAN+rVV10": -1.36, "HSE06-D3(BJ)": -1.26, "rev-vdW-DF2": -1.18, "RPBE": -0.61, "ωB97M-V": -1.34}, {"member": "HfCp(NMe₂)₃", "note": "Its own record lists a doubt.", "r²SCAN+rVV10": -1.35, "HSE06-D3(BJ)": -1.25, "rev-vdW-DF2": -1.17, "RPBE": -0.6, "ωB97M-V": -1.34}], "agreement": {"margin": 0.03, "all methods but RPBE": {"on_each_member's_sign": {"agree": 2, "disagree": 0}, "on_each_pair's_order": {"agree": 0, "disagree": 0, "too_close_to_tell": 1}}, "all methods": {"on_each_member's_sign": {"agree": 2, "disagree": 0}, "on_each_pair's_order": {"agree": 0, "disagree": 0, "too_close_to_tell": 1}}, "HSE06-D3(BJ) against r²SCAN+rVV10": {"on_each_member's_sign": {"agree": 2, "disagree": 0}, "on_each_pair's_order": {"agree": 0, "disagree": 0, "too_close_to_tell": 1}, "mean_difference": 0.1, "mean_absolute_difference_as_percent_of_the_mean_size": 7.4, "mean_absolute_difference_in_changes_between_members_as_percent_of_their_mean_size": null}, "rev-vdW-DF2 against r²SCAN+rVV10": {"on_each_member's_sign": {"agree": 2, "disagree": 0}, "on_each_pair's_order": {"agree": 0, "disagree": 0, "too_close_to_tell": 1}, "mean_difference": 0.18, "mean_absolute_difference_as_percent_of_the_mean_size": 13.3, "mean_absolute_difference_in_changes_between_members_as_percent_of_their_mean_size": null}, "ωB97M-V against r²SCAN+rVV10": {"on_each_member's_sign": {"agree": 2, "disagree": 0}, "on_each_pair's_order": {"agree": 0, "disagree": 0, "too_close_to_tell": 1}, "mean_difference": 0.015, "mean_absolute_difference_as_percent_of_the_mean_size": 1.1, "mean_absolute_difference_in_changes_between_members_as_percent_of_their_mean_size": null}, "RPBE against r²SCAN+rVV10": {"on_each_member's_sign": {"agree": 2, "disagree": 0}, "on_each_pair's_order": {"agree": 0, "disagree": 0, "too_close_to_tell": 1}, "mean_difference": 0.75, "mean_absolute_difference_as_percent_of_the_mean_size": 55.4, "mean_absolute_difference_in_changes_between_members_as_percent_of_their_mean_size": null}}}, {"quantity": "the reaction energy, in eV", "methods_and_checks": ["Plane-wave PAW DFT on slabs in the DFT code, with no zero-point terms. A learned potential proposed the structures, r²SCAN+rVV10 converged them, and any other method is a single point on those. This sort of step missed our check against measurements. Against 4 measured apparent activation energies, of silanes with silica's OH and of water with Al–CH₃, with zero-point terms added, r²SCAN+rVV10 was off by 0.27 eV on average (31% of their mean size), and too low in 2. On the same structures the error was 0.26 eV (30%) in HSE06-D3(BJ), 0.28 eV (33%) in rev-vdW-DF2, 0.48 eV (56%) in RPBE. Of 5 differences over 0.3 eV between those cases, r²SCAN+rVV10 had the right sign in 3, and was off by 0.45 eV (55%) on average. One reference was measured in supercritical CO₂, and one is our slope through two measured rates. No barrier of a metal precursor, or on a nitride, was checked. As a rough test of energies, one molecule's ligand exchanges in r²SCAN+rVV10 released this share of a whole cycle's measured heat, which includes the film's condensation: 72% for Al₂O₃. RPBE has no dispersion term, so can put a state that dispersion binds, as it does a large adsorbed molecule, far too high. The methods' agreement is therefore also counted without it."], "members": [{"member": "Hf(NMe₂)₄", "note": "Its own record lists a doubt.", "r²SCAN+rVV10": -0.71, "HSE06-D3(BJ)": -0.63, "rev-vdW-DF2": -0.67, "RPBE": -0.91, "ωB97M-V": -0.69}, {"member": "HfCp(NMe₂)₃", "note": "Its own record lists a doubt.", "r²SCAN+rVV10": -1.1, "HSE06-D3(BJ)": -1.02, "rev-vdW-DF2": -1.07, "RPBE": -1.77, "ωB97M-V": -1.02}], "agreement": {"margin": 0.03, "all methods but RPBE": {"on_each_member's_sign": {"agree": 2, "disagree": 0}, "on_each_pair's_order": {"agree": 1, "disagree": 0}}, "all methods": {"on_each_member's_sign": {"agree": 2, "disagree": 0}, "on_each_pair's_order": {"agree": 1, "disagree": 0}}, "HSE06-D3(BJ) against r²SCAN+rVV10": {"on_each_member's_sign": {"agree": 2, "disagree": 0}, "on_each_pair's_order": {"agree": 1, "disagree": 0}, "mean_difference": 0.08, "mean_absolute_difference_as_percent_of_the_mean_size": 8.8, "mean_absolute_difference_in_changes_between_members_as_percent_of_their_mean_size": 0.0}, "rev-vdW-DF2 against r²SCAN+rVV10": {"on_each_member's_sign": {"agree": 2, "disagree": 0}, "on_each_pair's_order": {"agree": 1, "disagree": 0}, "mean_difference": 0.035, "mean_absolute_difference_as_percent_of_the_mean_size": 3.9, "mean_absolute_difference_in_changes_between_members_as_percent_of_their_mean_size": 2.6}, "ωB97M-V against r²SCAN+rVV10": {"on_each_member's_sign": {"agree": 2, "disagree": 0}, "on_each_pair's_order": {"agree": 1, "disagree": 0}, "mean_difference": 0.05, "mean_absolute_difference_as_percent_of_the_mean_size": 5.5, "mean_absolute_difference_in_changes_between_members_as_percent_of_their_mean_size": 15.4}, "RPBE against r²SCAN+rVV10": {"on_each_member's_sign": {"agree": 2, "disagree": 0}, "on_each_pair's_order": {"agree": 1, "disagree": 0}, "mean_difference": -0.435, "mean_absolute_difference_as_percent_of_the_mean_size": 48.1, "mean_absolute_difference_in_changes_between_members_as_percent_of_their_mean_size": 120.5}}}]}